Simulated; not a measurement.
{"property": "adsorption energy", "adsorbate": "SiH2Cl2", "adsorbate_name": "dichlorosilane", "adsorbate_formula": "H2Cl2Si", "surface": "bare Pd(111)", "series": ["Adsorption of the chlorosilanes on bare Pd(111), changing the number of Cl", "Adsorption of the disubstituted silanes, SiH2X2, on bare Pd(111), changing the group X", "Adsorption of SiH2Cl2 on the close-packed faces of bare metals, changing the metal"], "definition": "The energy of the slab with one adsorbate, less those of the relaxed clean slab and the free adsorbate, so that a negative one means binding. It has no zero-point, thermal or spin–orbit term.", "method": "Plane-wave PAW DFT, with a dipole correction and Gaussian smearing of 0.2 eV, extrapolated to none. r²SCAN+rVV10 relaxed the slabs at a cutoff of 570 eV with a shifted 2×2 mesh, and their energies are single points with a shifted 3×3 mesh. rev-vdW-DF2 and vdW-DF2 each relaxed the lowest structure and its references again, with no search of its own (so a looser form may be lower in it) and with the slab scaled to its own lattice, at 510 eV (570 for vdW-DF2). The free adsorbate is in a box, at Γ with 0.01 eV of smearing. The DFT code's cutoffs are the middle of a smooth edge, and its single points have its search for lower electronic states. The slab's runs have no spin, though r²SCAN+rVV10 would lower the clean one's free energy at this smearing by 0.43 eV by making it magnetic, which is probably an artefact.", "slab": "The slab was cut from the bulk crystal, with 4 atomic layers. The lowest 2 are held at the bulk's places. Its cell has 64 Pd, and one adsorbate on one side, which is 0.95 per nm².", "search": "The learned potential PET-MAD with D3 and another learned potential proposed poses from 208 starts and 48 further moves. DFT took a few steps in 22 trials, and went on to relax 13. The search was for the whole molecule, and didn't look for its reactions, whose products may lie much lower. Starts were put in contact, so a barrier may lie between the gas and a structure here.", "known_errors": "Against 21 measured energies of atoms, CH₃, CO and NO on late transition metals, most at a higher coverage than ours, r²SCAN+rVV10 failed our check. It missed them by 0.55 eV on average (23% of their mean), always binding too strongly, and changes between like cases by 0.14 eV (38%). The other methods' errors in the energies were 20% in rev-vdW-DF2, 8% in vdW-DF2 and 8% in RPBE. For CO and NO alone r²SCAN+rVV10's error was 51%, and it put CO on another site on 4 of 5 metals where it is measured on top. None of those adsorbates had Cl or Si. Against the RPA on its own structures, on Cu, Ru, Mo and TiN, r²SCAN+rVV10 bound molecules more strongly by 0.42 eV on average (44%, in 38 cases), and atoms and radicals by 0.45 eV (12%, in 17). rev-vdW-DF2 did so by 21% and 13%. In 70 random cases, two searches that were at least as thorough as this one differed by over 0.05 eV in five (by up to 1.2 eV, or about 50%), and in a sixth only one of them found a minimum with the molecule whole. So a lower structure is missed in a few per cent or more. In 25 cases, 1.3 to 2 times the area moved the energy by 0.02 eV on average (1%), and 0.19 at most. On ten metallic faces two more held layers moved CO's and O's energies by 0.06 eV on average (2%), and by 0.13 at most.", "outcome": "No start stayed whole when DFT relaxed it, even one that began with no bond to the surface, so there is no value for the whole adsorbate. The rest is for the lowest product of those starts or of the same at other sites, which needn't be the lowest that there is.", "energy_of_that_product_eV": {"r²SCAN+rVV10": -3.44, "rev-vdW-DF2": -3.0, "vdW-DF2": -1.73}, "agreement": "The 3 functionals agree on the sign. They span 1.71 eV, or 50% of r²SCAN+rVV10's value.", "in_r²SCAN+rVV10": {"geometry": {"about": "A bond here is a distance within 0.4 Å of the sum of two covalent radii, or 0.3 Å with H.", "binding": "It is split into Cl2Si (bonded to the surface's Pd) and 2 × H (bonded to the surface's Pd). Within the adsorbate 2 Si–H bonds opened.", "bonds_to_the_surface": {"adsorbate Si (which had bonds to 2 Cl and 2 H) to surface Pd": {"ang": [2.25, 2.26, 2.61], "bond_index_ICOBI": [0.59, 0.56, 0.23]}, "adsorbate H (which had bonds to 1 Si) to surface Pd": {"ang": [1.78, 1.78, 1.78, 1.79, 1.8, 1.84], "bond_index_ICOBI": [0.26, 0.26, 0.26, 0.25, 0.24, 0.22]}}, "height_of_its_lowest_Si_over_the_outermost_Pd_ang": 1.75, "its_most_changed_bonds_free_and_adsorbed_ang": {"Si–Cl": [[2.04, 2.093], [2.04, 2.063]]}, "largest_move_in_the_slab_but_for_H_ang": {"Pd": 0.09}, "shortest_distance_to_its_periodic_images_ang": 6.21}, "rVV10's_term_within_the_whole_eV": -0.47, "bader_charges_e": {"net_on_the_adsorbate's_atoms": 0.53, "at_its_closest_bonds_before_and_after": {"adsorbate Si (which had bonds to 2 Cl and 2 H)": [2.91, 2.2], "adsorbate H (which had bonds to 1 Si)": [-0.68, -0.1], "surface Pd": [-0.03, -0.38]}}, "dipole_of_the_free_adsorbate_debye": 1.12, "work_function_clean_and_covered_eV": [5.33, 5.44], "d_band_centre_of_the_clean_site_from_the_fermi_level_eV": {"Pd": -1.82}, "other_relaxed_structures": [{"binding": "It is split into Cl2HSi (bonded to the surface's Pd) and H (bonded to the surface's Pd). Within the adsorbate 1 Si–H bond opened.", "energy_from_the_same_zero_eV": -2.6}], "structure": {"about": "In Å, from the slab's nearest atom, with z along the outward normal.", "cell_ang": [[11.004, 0.0, 0.0], [-5.502, 9.529, 0.0], [0.0, 0.0, 28.0]], "adsorbate": ["Si 2.44 3.45 1.74", "H -0.08 1.58 0.82", "H 0.00 6.43 0.78", "Cl 3.98 2.56 2.85", "Cl 1.20 4.14 3.22"], "nearest_atoms_of_the_slab": ["Pd 0.00 0.00 0.00", "Pd -1.40 7.20 -0.01", "Pd -1.41 2.43 0.00", "Pd 1.41 7.22 0.00", "Pd 0.00 4.79 0.02", "Pd 1.38 2.38 0.04", "Pd 2.80 4.85 0.02", "Pd 4.14 2.42 0.03", "Pd -2.76 0.04 -0.04", "Pd 0.00 9.59 -0.04", "Pd -2.76 4.80 -0.03", "Pd 2.76 0.01 -0.04", "Pd 0.01 7.98 -2.28", "Pd -1.37 0.84 -2.28", "Pd 1.38 5.60 -2.27", "Pd -1.36 5.59 -2.28", "Pd 0.01 3.22 -2.26", "Pd 1.38 0.83 -2.28", "Pd 5.53 4.82 -0.04"]}}, "as_the_other_functionals_relaxed_it": {"rev-vdW-DF2": {"lattice_longer_by_percent": 0.6, "bond_from_its_Si_to_Pd_ang": 2.27}, "vdW-DF2": {"lattice_longer_by_percent": 5.1, "bond_from_its_Si_to_Pd_ang": 2.31}}, "orbital_levels_from_the_vacuum_eV": {"about": "An empty level within 1.2 eV of the vacuum is left out.", "r²SCAN+rVV10": {"free_adsorbate": {"highest_filled": -8.08}}}, "runs_below": "They are those on the slab with its adsorbate, and any that ran out of memory. The references' had like inputs, and are left out with their warnings. The first steps were stopped after six on purpose, which the DFT code can call a failure.", "run_times": ["relaxations with a learned potential, and not DFT (69 atoms): 47 s on one shared H100.", "search for poses with the learned potential PET-MAD-S 1.6.0 and D3 (69 atoms): 677 s on 16 vCPUs (Intel Xeon).", "r²SCAN+rVV10 first steps from several poses in the DFT code, 6 runs (69 atoms): 309 to 2,540 s each on 8 vCPUs (AMD EPYC, Intel Xeon).", "r²SCAN+rVV10 relaxation, 12 runs (69 atoms): 307 to 2,220 s each on 8 vCPUs (AMD EPYC, Intel Xeon).", "r²SCAN+rVV10 single point, 2 runs (69 atoms): 490 to 973 s each on 8 vCPUs (Intel Xeon).", "rev-vdW-DF2 relaxation (69 atoms): 133 s on 8 vCPUs (Intel Xeon).", "rev-vdW-DF2 single point (69 atoms): 74 s on 8 vCPUs (AMD EPYC).", "vdW-DF2 relaxation (69 atoms): 252 s on 8 vCPUs (Intel Xeon).", "vdW-DF2 single point (69 atoms): 63 s on 16 vCPUs (AMD EPYC)."]}